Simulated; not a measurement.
{"formula": "PbBi2S4", "space_group": "Pnma", "property": "the elastic constants, and the bulk, shear and Young's moduli", "method": {"name": "small strains, starting from the crystal as relaxed in revPBE+D3", "program": "our DFT code", "run_in": "revPBE+D3", "as_run": ["Our DFT code strained the relaxed crystal, in revPBE+D3."], "in_general": "The cell is strained slightly along each independent direction, its atoms are relaxed, and the elastic constants are read from the stresses, in the ground state's own method and magnetic order. The moduli are Hill's means for a dense polycrystal at 0 K. They say how a perfect crystal gives at first, and nothing of when it yields or breaks. Our DFT code, VASP or ABINIT gives the forces and stresses, and our own scripts fit the constants to them. Outside our DFT code they also relax the atoms, and they correct VASP's stress for its cutoff."}, "notes": ["Our DFT code strained the relaxed crystal, in revPBE+D3."], "structure": {"cell": {"a": 11.592, "b": 4.05, "c": 14.386}, "sites": [["Pb", "4c", 0.255, 0.25, 0.1519], ["Bi", "4c", 0.0637, 0.25, 0.8912], ["Bi", "4c", 0.1071, 0.25, 0.4035], ["S", "4c", 0.0176, 0.25, 0.2149], ["S", "4c", 0.0538, 0.25, 0.5927], ["S", "4c", 0.2622, 0.25, 0.7997], ["S", "4c", 0.3341, 0.25, 0.5126]], "relaxed_in": "revPBE+D3", "starting_structure": "a measured one from the Crystallography Open Database"}, "values": {"bulk_modulus_in_GPa": 58, "shear_modulus_in_GPa": 30, "Young's_modulus_in_GPa": 76}, "notes_on_the_results": {"notes": ["Elastic constants in GPa (atoms relaxed under strains of about 1%, x along a and y in the plane of a and b): C₁₁ = 94.1, C₁₂ = 38.3, C₁₃ = 36.5, C₂₂ = 96.0, C₂₃ = 48.1, C₃₃ = 90.7, C₄₄ = 41.1, C₅₅ = 28.1, C₆₆ = 29.8.", "A polycrystal, by Hill's mean: bulk modulus 58.4 GPa, shear modulus 29.8 GPa, Young's modulus 76.3 GPa, Poisson's ratio 0.28."]}, "run_times": {"this_calculation": ["Our DFT code, revPBE+D3 relaxation in a fixed cell for the elastic constants, 7 runs (28 atoms, 32 k-points): from 22 s to 58 s (both of those: 5 steps) on 16 vCPUs, summing to 4.1 min."]}}